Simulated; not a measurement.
{"property": "migration barrier of a dopant or an impurity", "host": "SiC", "host_structure": "4H", "guest": "Cl", "defect": "interstitial Cl", "charge": -1, "unpaired_electrons": 0, "choice_of_charge": "A rough first look in r²SCAN tried the charges +1 and −1. This one was taken as the lowest of those over part of the gap. It needn't be the stable one at a given Fermi level.", "definition": "The highest point of the lowest path that was found on which the guest can travel without end in at least one direction, counted from the defect's lowest form (a form is a relaxed local minimum), at a fixed charge and spin. As for diffusion in equilibrium, the path needn't pass through that form, though a guest that starts there has to get out of it first. The guest may take a host atom's site while that atom stays beside it (within 3.3 Å for the lowest form, unless the path has a lower one, and about 4.7 Å on the way, or 0.3 Å more in the larger cell). It leaves out the energy to form the defect, and any trapping at others.", "method": "Plane-wave PAW DFT in our DFT code, on the host's r²SCAN lattice, with the supercell fixed and all atoms free. Forms were relaxed from many starts and joined by climbing-image elastic bands, in r²SCAN at 420 eV, in 96 sites with one mean-value k-point. The search then went on from its low forms and hops in 400 sites with one mean-value k-point. In all it took 131 relaxations and 113 bands in r²SCAN. r²SCAN's barrier is from single points on the deciding structures, at 520 eV with 2×2×2 k-points. HSE06's adds to each of those the change from r²SCAN to HSE06 in the 96-site cell, where both relaxed the forms and the bands. HSE06 had no search of its own. The barrier has no spin polarisation. Single points at 420 eV, with the searches' k-points, then tested the lowest form and the highest saddle against r²SCAN's triplet and, if that lay under 2.5 eV above, against a start with opposite spins. Warnings about magnetism can come from those. A charged cell has a uniform background, and no correction, which would nearly cancel in a barrier. There is no zero-point, thermal, spin–orbit or added dispersion term.", "known_errors": "Against measured barriers of interstitials, r²SCAN missed 13 in covalent semiconductors, mostly silicon, by 0.11 eV on average (at worst 0.75 too low); 5 of H, Li and He in TiO₂, SnO₂ and In₂O₃ by 0.42 eV on average (at worst 1.15 too low); and 10 loosely measured ones, most in nitrides, by 0.43 eV on average (at worst 1.15 too low). HSE06 did about as well. None was of a halogen or in HfO₂, ZrO₂ or Al₂O₃, and a measured barrier can include trapping or be along a harder direction. The search can miss a lower form or path. A second one, with other random starts and twice the effort, moved 3 of 97 barriers by over 0.1 eV. VASP, on the same structures, came within 0.02 eV of 18 r²SCAN barriers of closed-shell defects in hosts with a gap, on average, and 0.11 at worst.", "migration_barrier_eV": {"r2SCAN": 1.24, "HSE06": 1.27}, "r2SCAN_barrier_is_for_travel": "within the (0 0 1) plane", "directions": {"about": "These are r²SCAN's as relaxed, and those by extent count from form A. Directions and planes are in the conventional cell, and stand for their equivalents, which together may span more dimensions than one path does. All but the lowest had a lighter search, and so are upper bounds.", "r2SCAN_barriers_by_extent_of_travel_eV": {"within the (0 0 1) plane": 1.24, "in all three dimensions": 1.82}}, "path": {"about": "Structures and energies here are r²SCAN's as relaxed, before the final single points, and energies count from form A. A letter stands for all of a form's copies by symmetry, and a hop may be taken either way. Up to five of the lowest forms are listed, with those on the path. Other atoms than those named may lie well off their sites.", "forms": {"A": {"r2SCAN_energy_eV": 0.0, "is": "Cl between the sites. Nearest to the guest are 1 C at 1.71 Å and 1 Si at 2.05 Å."}, "B": {"r2SCAN_energy_eV": 0.03, "is": "Cl between the sites. Nearest to the guest are 1 C at 1.69 Å and 1 Si at 2.04 Å."}, "C": {"r2SCAN_energy_eV": 0.04, "is": "Cl 0.9 Å from a site of C, with a displaced C atom 2.1 Å from it. Nearest to the guest are 1 Si at 1.93 Å and 1 C at 2.14 Å."}, "D": {"r2SCAN_energy_eV": 0.1, "is": "Cl between the sites. Nearest to the guest are 1 C at 1.71 Å and 1 Si at 2.03 Å."}, "E": {"r2SCAN_energy_eV": 0.27, "is": "Cl between the sites. Nearest to the guest are 1 C at 1.71 Å and 1 Si at 2.05 Å."}, "F": {"r2SCAN_energy_eV": 1.09, "is": "Cl 0.8 Å from a site of C. Nearest to the guest are 1 C at 1.62 Å and 1 Si at 2.06 Å."}}, "hops": [{"hop": 1, "between": ["A", "F"], "largest_moves": "C by 0.7 Å and Cl by 0.6 Å", "r2SCAN_energies_along_it_eV": [0.0, 0.19, 0.8, 1.1, 1.13]}, {"hop": 2, "between": ["A", "D"], "largest_moves": "Cl by 1.1 Å", "r2SCAN_energies_along_it_eV": [0.03, 0.2, 0.49, 0.26, 0.14]}, {"hop": 3, "between": ["A", "A"], "largest_moves": "Si by 1.4 Å and Cl by 0.8 Å", "r2SCAN_energies_along_it_eV": [0.0, 0.25, 1.24, 0.27, -0.01], "is_the_highest": true}], "a_sequence_of_hops_that_repeats": [1, 1, 2, 2, 3], "at_the_highest_saddle": "Nearest to the guest are 2 C at 1.96 Å and 1 Si at 1.97 Å."}, "r2SCAN_as_relaxed_by_sites_in_the_supercell_eV": {"96": 1.36, "400": 1.24, "96, for the larger cell's form and saddle": 1.23}, "structures": {"about": "The cells are the host's r²SCAN ones. The atoms are those within 4.5 Å of the guest, in Å from it, as r²SCAN relaxed them. The saddle needn't lie beside the lowest form.", "space_group": "P6_3mc (186)", "conventional_cell_ang": [[3.078, 0.0, 0.0], [-1.539, 2.665, 0.0], [0.0, 0.0, 10.077]], "supercell_ang": [[15.388, 0.0, 0.0], [-7.694, 13.326, 0.0], [0.0, 0.0, 20.153]], "lowest_form": ["Cl 0.00 0.00 0.00", "C -1.68 0.18 -0.25", "Si 1.13 -1.46 0.90", "C 2.22 -0.05 -0.08", "Si -1.29 1.87 0.55", "Si -1.29 -0.04 -2.10", "C 0.38 2.62 -0.07", "Si 1.98 1.70 0.56", "C 0.35 -0.96 -2.57", "Si 1.98 -0.10 -1.95", "C 0.43 -1.02 2.58", "C 0.43 -2.88 -0.08", "Si -2.81 -0.99 0.57", "C -1.15 1.68 2.42", "Si 0.41 0.77 3.06", "Si 0.39 2.59 -1.97", "C -1.17 1.74 -2.64", "Si 0.40 -2.75 -1.94", "C 1.95 1.67 2.45", "C 1.93 1.69 -2.59", "C -2.67 -0.99 2.44", "Si 3.58 -1.05 0.62", "Si -1.12 -1.88 3.09", "C -2.67 -2.74 -0.07", "Si -1.12 -3.64 0.56", "C -2.78 2.70 -0.09", "C -2.76 -1.00 -2.67", "Si -2.68 0.79 3.07", "Si 2.02 -1.92 3.08", "Si 2.01 -3.65 0.61", "Si -2.71 2.62 -1.98", "C -4.30 -0.08 -0.08", "Si -2.68 -2.75 -1.98", "C 3.50 2.60 -0.06", "Si 0.40 4.38 0.55", "C 3.49 -0.99 -2.61", "C 3.57 -0.99 2.51"], "highest_saddle": ["Cl 0.00 0.00 0.00", "C 1.94 0.14 -0.22", "C -1.94 0.14 -0.22", "Si 0.00 -1.67 1.05", "Si 1.64 1.80 0.53", "Si -1.64 1.80 0.53", "Si -1.64 -0.04 -2.03", "Si 1.64 -0.04 -2.03", "C 0.00 2.62 -0.09", "C 0.00 -0.95 -2.56", "C 0.00 -1.03 2.74", "C 0.00 -3.02 -0.13", "Si 0.00 0.80 3.07", "Si 0.00 2.60 -1.98", "Si 3.11 -0.99 0.58", "Si -3.11 -0.99 0.57", "C -1.55 1.68 2.42", "C 1.55 1.69 2.42", "Si 0.00 -2.75 -1.98", "C -1.55 1.73 -2.64", "C 1.55 1.73 -2.64", "Si -1.58 -1.89 3.12", "Si 1.58 -1.89 3.12", "Si -1.58 -3.68 0.56", "Si 1.58 -3.68 0.56", "C 3.09 -0.98 2.46", "C -3.09 -0.98 2.46", "C 3.15 2.67 -0.08", "C -3.15 2.67 -0.08", "C 3.09 -2.76 -0.08", "C -3.09 -2.76 -0.08", "C -3.12 -0.99 -2.64", "C 3.12 -0.99 -2.64", "Si 0.00 4.38 0.54", "Si -3.08 0.79 3.07", "Si 3.08 0.79 3.07", "Si 3.09 2.60 -1.97", "Si -3.09 2.60 -1.97"]}, "warnings_in_any_run_including_those_set_aside": {"cutoff_below_recommended": "The cutoff of 420 eV is below the recommended 500 eV.", "neb_end_point": "The first end point has a residual force of 0.0681 eV/Å, so the barrier from this end point is underestimated.", "lost_moment": "An atom or the cell lost its initial magnetic moment.", "barrier_in_doubt": "The path is highest at an end point, so it has no barrier, to the accuracy of force_tolerance."}, "run_times": ["a first look at one charge, with several r²SCAN relaxations side by side, in our DFT code (97 atoms): 96 s on 16 vCPUs (AMD EPYC).", "a stretch of the search, which is many r²SCAN relaxations and elastic bands, in our DFT code, 4 runs (97 to 401 atoms): 772 to 6,592 s each on 16 vCPUs (AMD EPYC).", "r²SCAN single point, in our DFT code, 2 runs (97 atoms): 10 to 13 s each on 16 vCPUs (AMD EPYC).", "r²SCAN single point, at the higher cutoff and on the finer mesh, in our DFT code, 5 runs (401 atoms): 260 to 810 s each on 16 vCPUs (AMD EPYC, Intel Xeon).", "relaxations in r²SCAN and then in HSE06, in our DFT code, 3 runs (97 atoms): 51 to 60 s each on 16 vCPUs (AMD EPYC).", "elastic bands in r²SCAN and then in HSE06, with their ends' relaxations, in our DFT code, 2 runs (97 atoms): 248 to 321 s each on 16 vCPUs (AMD EPYC).", "HSE06 single point, in our DFT code (97 atoms): 38 s on 16 vCPUs (AMD EPYC).", "r²SCAN single points that test a closed shell against spin-polarised states, in our DFT code (401 atoms): 1,071 s on 16 vCPUs (AMD EPYC).", "r²SCAN and HSE06 single points that test a closed shell against spin-polarised states, in our DFT code, 2 runs (97 atoms): 215 to 254 s each on 16 vCPUs (AMD EPYC)."]}